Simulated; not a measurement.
{"formula": "Sn3W(PO4)6", "space_group": "R3", "property": "second-order optical susceptibility", "method": {"name": "r²SCAN perturbation theory to third order, for the electrons at low frequency with the ions held", "program": "The DFT code, with our own scripts for the figures over directions", "known_error": "In our tests on 17 crystals with gaps over 1.5 eV in r²SCAN, a main entry was typically 15% from the one measured with infrared light and at worst 3 times it, in NaNO₂, and small entries were far rougher."}, "notes": ["The response has local fields but no excitons, and keeps r²SCAN's own gap, which is about 3.2 eV on its k-mesh, though a mesh can miss the band edges.", "d is half of χ⁽²⁾, in Voigt's notation with x along a and z along c. Symmetry, and Kleinman's at low frequency, gives the entries that aren't listed, and all change sign in the inverted crystal.", "A powder's d is Kurtz and Perry's root mean square over orientations, which ignores phase matching. The largest d is a size, without its sign.", "Miller's ratio is the powder's d over the cube of the mean linear susceptibility.", "Where a cation has a lone pair, as Pb, Bi and Sn can, r²SCAN can greatly overstate the polar distortion, as it did in PbTiO₃ and Sn₂P₂S₆.", "The values leave out spin–orbit coupling.", "The remaining notes are on the crystal's structure and ground state.", "In a wide-gap oxide of Ti, V, Nb, Ta, Mo or W, the gap in r²SCAN is typically 0 to 15% below the measured edge of absorption, by our tests.", "With spin–orbit coupling a gap in r²SCAN is usually too narrow, so it needn't be nearer the real one than the gap without."], "values": {"powder_d_pm_per_V": 1.93, "largest_d_with_pump_and_harmonic_polarised_alike_pm_per_V": 2.78, "light_polarised_for_that_d": "at θ = 74° from z and φ = −43° from x", "d_pm_per_V": {"d33": -2.02, "d22": 1.79, "d11": -1.43, "d31": 1.03}, "refractive_indices_for_light_polarised": {"across c": 1.721, "along c": 1.706}, "miller_ratio_pm_per_V": 0.263}, "structure": {"cell": {"a": 8.501, "c": 22.473}, "sites": [["Sn", "3a", 0, 0, 0], ["Sn", "3a", 0, 0, 0.2136], ["Sn", "3a", 0, 0, 0.5054], ["W", "3a", 0, 0, 0.7152], ["P", "9b", 0.0466, 0.3797, 0.2737], ["P", "9b", 0.0533, 0.6702, 0.7756], ["O", "9b", 0.0072, 0.8092, 0.0507], ["O", "9b", 0.026, 0.2052, 0.9491], ["O", "9b", 0.0723, 0.2211, 0.5568], ["O", "9b", 0.0873, 0.2262, 0.2645], ["O", "9b", 0.1528, 0.4825, 0.3319], ["O", "9b", 0.1555, 0.6709, 0.4309], ["O", "9b", 0.1772, 0.7284, 0.1207], ["O", "9b", 0.1879, 0.7442, 0.8269]], "relaxed_in": "r²SCAN", "starting_structure": "a calculated one from the Alexandria database"}, "ground_state": {"method": "r²SCAN", "program": "dft", "energy_above_hull_meV_per_atom": 5, "magnetic_order": "none"}, "run_times": {"this_property": ["r²SCAN DFPT Raman tensors and χ⁽²⁾ with their ground state (34 atoms, 2×2×2 k-mesh, further k-points of its own for the field's response): 2.9 min on 16 vCPUs (Intel Xeon)."]}}